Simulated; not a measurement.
{"formula": "Cu2Nb8O21", "space_group": "C2/m", "property": "vacancy", "of": {"defect": "Cu vacancy", "charge": 0}, "method": {"name": "r²SCAN supercell, relaxed in a fixed cell", "program": "dft", "known_error": "In 25 pure metals the vacancy's energy was 0.3 eV from the measured one on average and up to 1.1 eV off, and five vacancies other than O's in compounds with a gap were 0.2 to 1.1 eV too low; no alloy or metallic compound was checked, and of magnetic compounds only two oxides, whose O vacancies were 0.3 and 0.9 eV too high."}, "notes": ["It is in a supercell of 93 atoms that repeats every 10.2 Å.", "This functional tends to spread holes that may really be localised, with a distortion and a deep level, and no starting structure was made to localise one.", "Only the neutral defect was calculated, though in a crystal with a gap a charged one may cost less.", "The remaining notes are on the crystal's structure and ground state.", "r²SCAN binds monovalent Cu in oxides too weakly against divalent Cu and the metal, by about 0.1 eV for each Cu atom in our test against measurement. So it makes Cu₂O unstable against CuO and Cu, though the real one is stable.", "r²SCAN puts Cu's and Ag's filled d levels too high, so such a compound's gap is typically 0.8 to 1.5 eV too narrow, and can close."], "caution": "Some of these results are doubtful; see the notes after them.", "structure": {"cell": {"a": 10.575, "b": 6.433, "c": 10.192, "beta": 100.25}, "sites": [["Cu", "4g", 0, 0.2497, 0], ["Nb", "4i", 0.0015, 0, 0.6857], ["Nb", "4i", 0.2445, 0, 0.9353], ["Nb", "4i", 0.3008, 0, 0.2725], ["Nb", "4i", 0.3797, 0, 0.666], ["O", "2c", 0, 0, 0.5], ["O", "4i", 0.0508, 0, 0.8899], ["O", "4i", 0.2028, 0, 0.7248], ["O", "4i", 0.3368, 0, 0.4898], ["O", "4i", 0.4119, 0, 0.8909], ["O", "8j", 0.046, 0.3144, 0.688], ["O", "8j", 0.1579, 0.1838, 0.3129], ["O", "8j", 0.2297, 0.3197, 0.8927]], "relaxed_in": "r²SCAN", "starting_structure": "a measured one from the Crystallography Open Database"}, "values": {"formation_energy_with_its_atom_put_in_its_element_eV": -0.74, "the_same_with_no_atom_moved_eV": -0.28, "element_as": "fcc Cu (space group Fm-3m)", "change_of_net_moment_muB": null}, "ground_state": {"method": "r²SCAN", "program": "dft", "energy_above_hull_meV_per_atom": 12, "magnetic_order": "none"}, "notes_on_the_results": {"notes": ["Since its energy is below zero, the perfect crystal would give up some Cu to the element.", "Relaxing moves the nearest atoms: 4 O by 0.13 Å outwards on average.", "It has no moment in this cell, where both spins share an odd number of electrons equally, though a lone vacancy would have at least one unpaired. A state with 0.3 μB lies 0.12 eV lower in this cell. It was set aside, since it lies higher once each has its estimated correction for band filling. That estimate is rough for such a vacancy, so its moment is unsure. The crystal's gap in r²SCAN is 1.04 eV, and the vacancy leaves 1.0 holes in the valence band or near it. Electrons or holes crowd the band of so small a cell, and an estimate of that, 0.37 eV, has been taken off the energy. Even so, the vacancy's energy can lie 0.5 eV from a lone one's.", "A learned potential (PET-OMat) gave DFT its first guess, and found no other low minimum by pushing the atoms around this vacancy."]}, "run_times": {"this_property": ["The learned potential PET-OMat, relaxations of a supercell with a vacancy (92 atoms, 1 defect position): 87 s on 16 vCPUs (AMD EPYC).", "r²SCAN relaxation in a fixed cell, 3 runs (6 k-points): from 38 s (93 atoms, 5 steps) to 96 s (92 atoms, spin-polarised, 5 steps) on 16 vCPUs (AMD EPYC), summing to 3.0 min.", "r²SCAN single point, 4 runs (92 atoms): from 41 s (6 k-points) to 67 s (6 k-points, spin-polarised) on 16 vCPUs (AMD EPYC), summing to 3.8 min.", "r²SCAN single point, 2 runs (31 atoms): 12 s (18 k-points) and 21 s (48 k-points) on 4 vCPUs (AMD EPYC).", "Together these used 2.2 vCPU-hours.", "Its runs, timed or not, include those on the perfect crystal, but not any shared ones behind its element's energy."]}}